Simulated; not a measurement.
{"film": "amorphous Ga–Zn oxide (Ga:Zn = 5:1)", "defect": "one H in an oxygen vacancy", "series": "Single H atoms in oxygen vacancies in amorphous Ga–Zn oxide (Ga:Zn = 5:1), from site to site", "method": "Plane-wave PAW DFT in our DFT code, at the one k-point (¼, ¼, ¼) and at the film's own fixed lattice. r²SCAN found the structures, with the middle of a smooth cutoff at 330 eV in the searches and then at 540 eV. HSE06, DD-PBE0 and HISS are single points at those structures, at 510 eV. DD-PBE0 has 1/ε∞ = 0.309 of exact exchange, by the film's calculated ε∞, and HISS is a double range-separated hybrid. An even number of electrons was relaxed without spin, and then tested for a lower magnetic state in r²SCAN, but in the hybrids only at saddles with a narrow gap. \"HSE06, relaxed\" is no single point, but has each structure converged again in HSE06. At each charge DFT relaxed starting structures about the site, and for a full shell that stayed there a learned potential proposed more. The lowest form at the site was taken, which needn't be the lowest in the cell. Where hops were searched, it then settled, step by step, into any lower minimum that it reaches with its electrons kept, either over less than 0.2 eV or, if that minimum is no hop away, by a way no higher than its lowest hop. Values are for the settled form unless they say otherwise. Only forms with the H on metal were searched, and a hydroxyl beside trapped electrons may lie lower. Further electrons count as the defect's if a metal within 4.2 Å of the H has a good share of them, so their trap may be a new bond beside it. Some starts at −1 moved metals or an O by 1 to 3 Å to make room for one, and how fast such a form arises is unknown. The learned potential followed up only the first round of those starts, and only where that gave a new or lower form. A formation energy has the Fermi level at the conduction edge, counts O from ½O₂ and H from ½H₂ at rest, and has Kumagai and Oba's correction for a charge's images. A level (q/q′) is the Fermi level at which those charges tie. Levels are counted from the same method's conduction edge in the perfect cell, with its atoms at rest, so a negative one is in the gap and a positive one in the band. That edge is at Γ, from a 2×2×2 mesh. Electrons that spread over more than a quarter of the atoms are the band's, and give no value. Atoms' shares and charges, lengths and harmonic wavenumbers are r²SCAN's. A free energy adds the ideal gas and three modes for each atom that comes or goes, and no other change in the film's vibrations or edges. To see whether the glass itself had relaxed, each full shell's form was undone, with any missing O put back in the best of up to 25 holes. A form one hop away wasn't, and may include such a gain. It's the end of one of the lowest few hops, and others may end lower. In, Ga and Zn count as bonded to O within 2.65, 2.35 and 2.5 Å, and to H within 2.45, 2.2 and 2.25. A bond to O is broken or made if it passes that by 0.15 Å on both sides. Coordinates are in Å from the O, the vacant site, the H or the middle of two H.", "film's_making": "The film is modelled by 8 cubic, periodic and stoichiometric cells of 174 atoms, with no surface and no hydrogen of their own. A learned potential cooled each from a melt, at 10 K/ps from 1,900 to 700 K, at no pressure. r²SCAN relaxed the cells to zero pressure, though a cube keeps a shear stress of about 1 GPa, and aged them: it put a vacancy (neutral, and +2) or a proton at each O, or a hydride beside each metal atom, relaxed, undid that and relaxed again, and kept any form that was over 0.04 eV lower with no O–O or metal–metal bond. A wider search can still find lower ones. A sputtered or ALD film isn't made so, and its structure may differ.", "known_errors": "At 34 sites r²SCAN's search was repeated with twice the effort and another seed. Of their 60 forms, 49 kept their energy within 0.05 eV. Seven came out lower, by up to 0.4 eV (about 30% of r²SCAN's gap), and four higher, by up to 0.75. Forms in five compositions were relaxed again in cells eight times as large, in r²SCAN at the lower cutoff and with no new search. Some bare vacancies then gave their electrons to the band, and fell by 0.4 to 1.5 eV (30% of r²SCAN's gap or more), so the small cell can hold forms that a film wouldn't. They were all three neutral ones whose filled level lay within 0.3 eV of the conduction edge, three of 13 from there to 0.7, and seven of nine at +1 within 0.6, but none of 13 deeper forms. With electrons kept at the defect, 39 levels moved by 0.05 eV (root mean square; 4% of that gap), and 81 formation energies by 0.06, but 20 others, in which more than five atoms move over 0.5 Å, by 0.18 (15%). At the same structures, 16 r²SCAN levels differed in VASP by 0.04 eV, and 40 formation energies by 0.07 (root mean squares; 3 and 5% of the gap). From each method's conduction edge, 29 levels lay on average 0.57 eV higher in r²SCAN than in the RPA with G₀W₀'s edge, and 0.40 higher in HSE06 (19 and 14% of G₀W₀'s gap). DD-PBE0's and HISS's differed from the RPA's by 2 and 5% of it (root mean squares), though their gaps are 17% wider. Those tests were made before starts that rearrange the film were added at −1. With about twice the starts, that form's energy then stayed within 0.05 eV at 11 of 16 sites, fell at two, by up to 0.7 eV (about half of r²SCAN's gap), and rose at three, by up to 0.5. In cells eight times as large, 20 forms with two electrons trapped beside one H were relaxed again too. Five of the nine whose filled level lay over r²SCAN's conduction edge or within 0.3 eV of it gave them to the band, but none of 11 deeper ones. With their electrons kept, their levels moved by 0.05 eV (root mean square; 3% of r²SCAN's gap). ", "lab_check": "We found no measured thermodynamic level or formation energy of this defect in an amorphous film, so those and their trends with composition are unchecked. In crystalline ZnO, r²SCAN makes H on an O site a shallow donor, as is observed. Five of hydrogen's harmonic wavenumbers in crystalline ZnO and In₂O₃ were 5.3% from measured ones in r²SCAN (root mean square, with the stretches' anharmonicity taken out), which just misses our bar of 5%. This defect's two were 8% low and 5% high. HSE06's gap of amorphous InGaZnO₄ is 21% under measured ones, and DD-PBE0's and HISS's are 8 to 9% over.", "cell": {"atoms": "Ga60 Zn12 O102", "side_Å": 12.83, "film's_density_g/cm³": 5.2}, "site": "cell 3, site 145 (Ga3), an O that was chosen at random, apart from its cell's others", "that_O_in_the_perfect_film": {"its_metals_(and_how_many_O_each_has)": "Ga at 1.82 Å (4 O), Ga at 1.84 Å (4 O), Ga at 1.95 Å (5 O)", "Bader_charge_e": -1.33, "electron's_potential_energy_over_the_mean_at_O_eV": -0.14, "atoms_within_3.5_Å_xyz": "O 0.00 0.00 0.00; Ga -0.02 -0.98 -1.53; Ga -0.96 0.60 1.45; Ga 1.69 0.85 -0.47; O 1.86 -0.71 -1.66; O 0.76 2.20 -1.47; O 1.87 1.64 1.27; O -1.10 2.40 1.07; O 0.13 0.02 2.87; O -0.90 -0.13 -2.84; O 2.56 -0.96 1.37; O -2.64 -0.12 1.61; Ga 1.95 0.25 2.50; O -0.30 -2.81 -1.53; O -1.16 -2.79 1.35; Ga -0.49 3.37 -0.53"}, "cell's_gap_eV": {"r²SCAN": 2.12, "HSE06": 3.35, "DD-PBE0": 4.66, "HISS": 4.3, "HSE06, relaxed": 3.4}, "calculated_static_permittivity_in_the_correction": 11.0, "charges": [{"charge": "+1", "starting_structures": "28", "hydrogen_is": "H on metal", "hydrogen": [{"nearest_O_Å": 2.485, "its_metals": "Ga at 1.55 Å (3 O)", "Bader_charge_e": -0.37}], "from_the_chosen_site_Å": 0.28, "film's_change": {"furthest_move": "Zn by 1.46 Å", "move_over_0.5_Å": "3 Zn, 3 Ga and 7 O", "bonds_broken": "4 Ga–O and 4 Zn–O", "bonds_made": "4 Ga–O and 4 Zn–O"}, "atoms_within_3.5_Å_xyz": "H 0.00 0.00 0.00; Ga 0.05 -0.91 -1.26; Ga 1.87 1.03 -0.65; O -2.09 -0.13 1.34; O 1.95 -0.59 -1.60; O 1.83 1.64 1.12; O 1.99 -1.01 1.53; O -1.18 -0.42 -2.48; O 0.75 2.19 -1.61; O -1.02 2.51 1.08; Ga -1.32 1.13 2.36; O 0.04 -2.75 -1.47; Ga 1.83 0.42 2.53; Zn -1.69 1.40 -2.45; O -0.93 -2.88 1.35; O 0.18 0.76 3.41; Ga -0.36 3.43 -0.60", "H's_wavenumbers_cm⁻¹": [1961, 745, 588], "formation_energy_eV": {"r²SCAN": 3.69, "HSE06": 3.8, "DD-PBE0": 4.45, "HISS": 4.54, "HSE06, relaxed": 3.81}, "of_which_the_images'_correction_in_r²SCAN_eV": 0.06, "a_lower_form_one_hop_away": {"hop": "from H on metal to a hydroxyl", "barrier_in_r²SCAN_eV": 0.81, "formation_energy_eV": {"r²SCAN": 3.65, "HSE06": 3.74, "DD-PBE0": 4.45, "HISS": 4.66, "HSE06, relaxed": 3.76}}, "to_add_for_a_free_energy_eV": {"note": "Those two gases can't be in equilibrium together. In H₂, water sets a far lower potential for O, which wasn't calculated."}}, {"charge": "0", "starting_structures": "11, of which 5 gave electrons to the conduction band", "hydrogen_is": "H on metal", "hydrogen": [{"nearest_O_Å": 2.458, "its_metals": "Ga at 1.55 Å (3 O), Ga at 2.18 Å (3 O)", "Bader_charge_e": -0.4}], "trapped_electrons": {"of_the_highest_filled_level": "Ga with 3 O has 26% (and gains 0.48 e), Ga with 4 O has 11% (and gains 0.18 e)", "closest_of_those_metals": "Ga–Ga at 3.19 Å, against 3.29 in the perfect film"}, "from_the_chosen_site_Å": 1.54, "film's_change": {"furthest_move": "O by 0.40 Å"}, "trapped_electrons'_Kohn–Sham_level_eV": {"r²SCAN": -0.36, "HSE06": -0.9, "DD-PBE0": -2.01, "HISS": -1.44, "HSE06, relaxed": -1.01}, "formation_energy_eV": {"r²SCAN": 5.27, "HSE06": 5.22, "DD-PBE0": 5.33, "HISS": 5.58, "HSE06, relaxed": 5.22}}, {"charge": "−1", "starting_structures": "45, of which 18 gave electrons to the conduction band and 3 trapped their charge elsewhere in the film", "hydrogen_is": "H on metal", "hydrogen": [{"nearest_O_Å": 2.549, "its_metals": "Ga at 1.63 Å (2 O), Zn at 2.20 Å (4 O)", "Bader_charge_e": -0.47}], "trapped_electrons": {"of_the_highest_filled_level": "Ga with 3 O has 18% (and gains 0.65 e), Ga with 2 O has 16% (and gains 0.76 e)", "closest_of_those_metals": "Ga–Ga at 2.56 Å, against 3.50 in the perfect film"}, "from_the_chosen_site_Å": 2.87, "film's_change": {"furthest_move": "Ga by 0.94 Å", "move_over_0.5_Å": "1 Ga and 1 O", "bonds_broken": "1 Ga–O and 1 Zn–O"}, "atoms_within_3.5_Å_xyz": "H 0.00 0.00 0.00; Ga 1.59 0.36 -0.13; Zn -1.55 0.97 1.21; O -1.60 -0.95 1.74; O 2.13 -1.52 -0.42; O 1.64 1.12 -1.83; O -1.70 2.09 -0.32; Zn -1.76 0.89 -1.90; O -0.53 -2.74 -0.14; Ga 1.06 -2.50 0.75; O -0.14 1.06 2.65; Ga -2.26 -1.89 0.05; O -2.89 -0.39 -0.87; O -0.73 -0.54 -2.91; Ga 1.59 1.62 2.10; O 1.25 -1.69 2.40; Ga -0.10 -0.75 3.19; Ga 0.91 0.22 -3.28", "H's_wavenumbers_cm⁻¹": [1643, 760, 697], "trapped_electrons'_Kohn–Sham_level_eV": {"r²SCAN": -1.35, "HSE06": -2.11, "DD-PBE0": -3.27, "HISS": -2.78, "HSE06, relaxed": -2.06}, "formation_energy_eV": {"r²SCAN": 4.88, "HSE06": 4.54, "DD-PBE0": 4.12, "HISS": 4.57, "HSE06, relaxed": 4.51}, "of_which_the_images'_correction_in_r²SCAN_eV": 0.14, "to_add_for_a_free_energy_eV": {"for its H, against 0.05 bar of H₂": {"100 °C": 0.31}, "note": "Those two gases can't be in equilibrium together. In H₂, water sets a far lower potential for O, which wasn't calculated."}}], "level_(+1/−1)_from_the_conduction_edge_eV": {"r²SCAN": 0.6, "HSE06": 0.37, "DD-PBE0": -0.16, "HISS": 0.02, "HSE06, relaxed": 0.35}, "that_level_with_the_lower_forms_one_hop_away_eV": {"r²SCAN": 0.62, "HSE06": 0.4, "DD-PBE0": -0.16, "HISS": -0.04, "HSE06, relaxed": 0.37}, "stable_charge_at_the_conduction_edge,_before_any_hop": {"r²SCAN": "+1", "HSE06": "+1", "DD-PBE0": "−1", "HISS": "+1", "HSE06, relaxed": "+1"}, "those_methods_agree_on_it": false, "notes": ["At charge +1, the film doesn't go back once the defect is undone, but in r²SCAN stays 0.24 eV over where it began.", "At charge 0, in r²SCAN, the highest filled level lies over the conduction edge or within 0.6 eV of it, so in a larger cell the band may take its electrons.", "At charge −1, a start whose charge was trapped further off, and so doesn't count as this defect's, lay 1.9 eV lower in the search.", "In HISS, the other charge is the stable one after that hop."], "note_on_the_runs": "A run of rough relaxations has up to four, with the time of all and the steps of the longest.", "run_times": ["rough r²SCAN relaxations of a search, in our DFT code, 33 runs (174 atoms): 55 to 1,714 s each on 4 vCPUs (AMD EPYC, Intel Xeon).", "relaxations with a learned potential, and not DFT (174 atoms): 7 s on one shared H100.", "rough r²SCAN relaxations of a search, in our DFT code, 9 runs (174 atoms): 10 to 79 s each on one H100.", "r²SCAN relaxation and single point, in our DFT code, 2 runs (174 atoms): 13 to 16 s each on one H100.", "single points in HSE06, DD-PBE0, HISS, with the search for lower states, in our DFT code, 4 runs (174 atoms): 38 to 74 s each on one H100.", "HSE06 relaxation and single point, in our DFT code, 4 runs (174 atoms): 24 to 36 s each on one H100.", "r²SCAN force constants by finite differences, in our DFT code, 3 runs (174 atoms): 313 to 685 s each on 8 vCPUs (AMD EPYC 9755, Intel Xeon).", "r²SCAN relaxation and single point, in our DFT code, 3 runs (174 atoms): 273 to 388 s each on 8 vCPUs (AMD EPYC, Intel Xeon).", "the molecule O₂ in each method, in our DFT code (2 atoms): 44 s on one H200.", "the molecule H₂ in each method, in our DFT code (2 atoms): 41 s on one H200.", "single points in r²SCAN, HSE06, DD-PBE0, HISS, with the search for lower states, in our DFT code (174 atoms): 124 s on one H100.", "single points in HSE06, with the search for lower states, in our DFT code (174 atoms): 39 s on one H100."]}